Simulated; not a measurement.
{"formula": "CsH4I3", "space_group": "C2/m", "property": "spin–orbit splittings at the band edges", "method": {"name": "r²SCAN with spin–orbit coupling", "program": "dft", "known_error": "In our tests on 11 semiconductors with no atom heavier than tellurium, r²SCAN's split-off energies were typically 5% under the measured ones (in Carrier and Wei, arXiv:cond-mat/0403409), while its gaps are usually too narrow, and its spin splittings have had only one test against measurement (Sakano et al., arXiv:1205.3005)."}, "notes": ["The bands, and so the gap, were made self-consistent with spin–orbit coupling, with no atom moved.", "The crystal has an inversion, which with time reversal keeps every level twofold, so no band's spins are split.", "Coordinates of k are in the reciprocal axes of the conventional cell.", "The remaining notes are on the crystal's structure and ground state.", "The gap in r²SCAN+rVV10 is typically 20 to 30% too narrow, by our tests.", "With spin–orbit coupling a gap in r²SCAN+rVV10 is usually too narrow, so it needn't be nearer the real one than the gap without."], "structure": {"cell": {"a": 16.352, "b": 5.167, "c": 6.003, "beta": 104.73}, "sites": [["Cs", "2a", 0, 0, 0], ["H", "4i", 0.1648, 0, 0.474], ["H", "4i", 0.1881, 0, 0.3819], ["I", "2d", 0, 0.5, 0.5], ["I", "4i", 0.3444, 0, 0.121]], "relaxed_in": "r²SCAN+rVV10", "starting_structure": "a calculated one from the Alexandria database"}, "values": {"r²SCAN_gap_without_the_coupling_eV": 1.82, "r²SCAN_gap_with_the_coupling_eV": 1.71, "valence_top_at": "Γ", "conduction_bottom_at": "zone-boundary point k = (0, 0, 0.5)", "valence_spin_splitting_meV": 0, "valence_spin_splitting_coefficient_α_eV_Å": 0, "conduction_spin_splitting_meV": 0, "conduction_spin_splitting_coefficient_α_eV_Å": 0}, "ground_state": {"method": "r²SCAN+rVV10", "program": "dft", "energy_above_hull_meV_per_atom": 31, "magnetic_order": "none"}, "notes_on_the_results": {"notes": ["Without the coupling, neither edge is a threefold level that lies clear of the other bands, so no split-off energy is given."]}, "run_times": {"this_property": ["r²SCAN single point, 2 runs (8 atoms): 6 s (36 k-points) and 13 s (200 k-points) on 4 vCPUs.", "r²SCAN single point with band energies, 5 runs (8 atoms, 36 k-points): from 8 s to 12 s (both of those: bands at 15 k-points) on 4 vCPUs, summing to 51 s.", "r²SCAN+SOC single point with band energies (8 atoms, 36 k-points, with a search for the band edges over many further k-points): 17 s on 16 vCPUs (Intel Xeon).", "Together these used 9.2 vCPU-minutes."]}}